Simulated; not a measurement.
{"formula": "K2Hg3Ge2S8", "space_group": "C2", "property": "surface energy and band edges", "of": {"face": "(1 1 -1)", "terminations": ["S, with HgS at 0.17 Å beneath it as cut", "K, with K at 0.13 Å and S at 0.80 Å beneath it as cut"]}, "method": {"name": "r²SCAN+rVV10 on a slab", "program": "dft"}, "notes": ["The slab's two sides differ, so its energy and stress are their means, and any pair of numbers is in the order of the terminations.", "The slab is bare and stoichiometric. A learned potential (PET-OMat) chose its cut.", "The values leave out spin–orbit coupling.", "The remaining notes are on the crystal's structure and ground state.", "The gap in r²SCAN+rVV10 is typically 20 to 30% too narrow, by our tests."], "caution": "Some of these results are doubtful; see the notes after them.", "values": {"mean_surface_energy_J_per_m2": null, "ionisation_energy_eV": null, "electron_affinity_eV": null}, "structure": {"cell": {"a": 9.722, "b": 8.187, "c": 9.668, "beta": 93.86}, "sites": [["K", "4c", 0.2244, 0, 0.737], ["Hg", "2a", 0, 0.324, 0], ["Hg", "2a", 0, 0.8099, 0], ["Hg", "2b", 0, 0.6384, 0.5], ["Ge", "4c", 0.235, 0.4973, 0.7664], ["S", "4c", 0.0411, 0.3506, 0.7548], ["S", "4c", 0.0761, 0.8428, 0.2424], ["S", "4c", 0.2374, 0.6429, 0.5698], ["S", "4c", 0.2503, 0.1453, 0.0466]], "relaxed_in": "r²SCAN+rVV10", "starting_structure": "a measured one from the Crystallography Open Database", "slab": {"atoms": 45, "thickness_A": 16.1, "surface_cell": {"a": 6.35, "b": 11.29, "gamma": 87.0}}}, "ground_state": {"method": "r²SCAN+rVV10", "program": "dft", "energy_above_hull_meV_per_atom": 0, "magnetic_order": "none"}, "notes_on_the_results": {"notes": ["As cut, the slab has an electric field inside, from a polar cut or from charge that passes between its sides, and it wasn't relaxed. Another termination of this face needn't have one. Such a field tilts a slab's levels, and makes its energy depend on its thickness. So its figures are unreliable, and none is given as a value.", "The cut breaks 11.2 K–S (3.21 to 3.58 Å) and 2.8 Hg–S (2.44 to 2.84 Å) bonds per nm², besides 1.4 Hg–S (3.13 Å) contacts, for the two new faces together."], "on_the_method": {"known_error": "None applies, since it gives no value."}}, "run_times": {"this_property": ["The learned potential PET-OMat, first guess at the structure, which DFT may not use (15 atoms): 13 s on 4 vCPUs (AMD EPYC).", "The learned potential PET-OMat, screening and relaxations of candidate slabs, 3 runs (at most 128 atoms): from 93 s (1 face) to 6.5 min (14 faces) on 16 vCPUs (Intel Xeon), summing to 10 min.", "r²SCAN+rVV10 relaxation in a fixed cell, 6 runs (4 k-points, cell with vacuum): from 43 s (45 atoms, 11 steps) to 2.4 min (90 atoms, 10 steps) on 16 vCPUs, summing to 8.8 min.", "r²SCAN+rVV10 single point, 19 runs: from 13 s (45 atoms, 2 k-points, cell with vacuum) to 5.9 min (90 atoms, 42 k-points, cell with vacuum) on 16 vCPUs (AMD EPYC), summing to 26 min.", "r²SCAN+rVV10 single point, 2 runs (15 atoms): 23 s (42 k-points) and 24 s (40 k-points) on 4 vCPUs (AMD EPYC).", "r²SCAN+rVV10 single point with band energies, 3 runs (cell with vacuum): from 2.0 min (75 atoms, 6 k-points, bands at 14 k-points) to 2.9 min (90 atoms, 4 k-points, bands at 14 k-points) on 16 vCPUs (AMD EPYC), summing to 7.0 min.", "r²SCAN+rVV10 single point with band energies (15 atoms, 30 k-points, bands at 1 k-point): 15 s on 4 vCPUs (AMD EPYC).", "HSE06 single point with band energies (15 atoms, 30 k-points, bands at 1 k-point): 24 s on 16 vCPUs (AMD EPYC).", "HSE06 single point, 2 runs (2 k-points, cell with vacuum): 58 s (45 atoms) and 2.0 min (60 atoms) on 16 vCPUs (AMD EPYC).", "Together these used 15 vCPU-hours.", "These runs were for 4 cuts of its faces together."]}}